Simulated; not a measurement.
{"formula": "Cr5Si3", "space_group": "I4/mcm", "property": "relaxed structure and ground state", "method": {"name": "BLYP", "program": "dft", "in_general": "The crystal is relaxed with density functional theory in a plane-wave PAW code, using BLYP, a GGA functional, with spin. DFT starts from a learned potential's guess (PET-MAD or PET-OMat) where that lies near the starting structure, and from the starting structure too where the guess goes far. A few collinear magnetic orders are tried wherever a moment survives, and the relaxation keeps the starting symmetry unless such an order lowers it. All this is at 0 K, for perfectly ordered crystals, without zero-point energy, spin–orbit coupling, a Hubbard U or long-range dispersion forces."}, "values": {"volume_Å3_per_atom": 12.23, "density_g_per_cm3": 5.84, "formation_energy_eV_per_atom": -0.089, "band_gap_eV": 0.0, "magnetic_order": "none"}, "structure": {"cell": {"a": 9.175, "c": 4.648}, "sites": [["Cr", "4b", 0, 0.5, 0.25], ["Cr", "16k", 0.0771, 0.2288, 0], ["Si", "4a", 0, 0, 0.25], ["Si", "8h", 0.1663, 0.6663, 0]], "relaxed_in": "BLYP", "starting_structure": "a measured one from the Crystallography Open Database", "before_relaxation": {"space_group": "I4/mcm", "cell": {"a": 9.17, "c": 4.636}, "sites": [["Cr", "4b", 0, 0.5, 0.25], ["Cr", "16k", 0.075, 0.224, 0], ["Si", "4a", 0, 0, 0.25], ["Si", "8h", 0.165, 0.665, 0]]}}, "measured": ["Measured at an unlisted temperature: a = 9.170 Å and c = 4.636 Å (Dauben et al., Journal of Physical Chemistry 60, 443, 1956; COD 1527284). The relaxed volume is 0.4% larger. In the measured cell, the relaxed fractional coordinates put every atom within 0.05 Å of its measured place."], "notes_on_the_results": {"notes": ["Relaxed Cr₅Si₃: space group I4/mcm, 16 atoms in the primitive cell, 12.23 Å³ per atom, 5.84 g/cm³", "Neighbours: Cr1 has 10 Cr (2 at 2.32 and 8 at 2.84 Å) and 4 Si at 2.45 Å. Cr2 has 6 Si at 2.42 to 2.65 Å and 9 Cr at 2.52 to 3.13 Å. Si1 has 2 Si at 2.32 Å and 8 Cr at 2.50 Å. Si2 has 10 Cr at 2.42 to 2.65 Å.", "Formation energy: −0.089 eV per atom, from antiferromagnetic bcc Cr (space group Im-3m) and Si (space group Fd-3m).", "Magnetism: no moments. No lower state came from starting with parallel or opposed spins. The first, coarse run had moments, which died in the relaxation.", "Band gap (BLYP): none, so it is a metal. The density of states at the Fermi level, averaged over about 0.1 eV, is 0.94 per eV per atom."]}, "run_times": {"this_calculation": ["BLYP single point, 26 runs: from 8 s (16 atoms, 160 k-points, light settings) to 3.2 min (32 atoms, 80 k-points, spin-polarised, light settings) on 4 vCPUs, summing to 25 min.", "BLYP single point (32 atoms, 80 k-points, spin-polarised, light settings): 12 s on 16 vCPUs (Intel Xeon).", "BLYP relaxation, 6 runs (16 atoms, spin-polarised): from 11 s to 29 s (both of those: 192 k-points, 6 steps) on 16 vCPUs, summing to 1.7 min.", "BLYP single point with band energies (16 atoms, 320 k-points, bands at 129 k-points): 8 s on 16 vCPUs (AMD EPYC).", "Together these used 2.2 vCPU-hours."]}}